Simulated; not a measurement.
{"formula": "ZrTaAl2", "space_group": "Pnma", "property": "optical response and colour of a metal", "method": {"name": "r²SCAN", "program": "dft", "known_error": "In our tests on 21 metals, its reflectance near 633 nm missed the measured one by 4 percentage points in the median, but by 19 to 28 in copper, TiN and AuAl₂, and in an earlier test by 38 in VN."}, "notes": ["The spectrum is that of independent particles, without local fields or spin–orbit coupling. The free electrons' damping isn't calculated, but taken as 0.1 eV. The transitions between bands are smeared by 0.1 eV, and their lifetimes, which would smooth peaks and dips, are left out.", "A reflectance is a flat surface's at normal incidence, and the colour is that of its mirror reflection in daylight. They and ε are means over polarisations. The film is free-standing and has that mean ε, and the sunlight is AM1.5G. The sphere is far smaller than the wavelength, and a value for a range is a mean over photon energy.", "The lowest plasmon is taken as the first energy at which ε₁ rises through zero with an ε₂ under 2, or under 5 if that zero is sharp. The strongest peak of energy loss can lie far higher. Over 8 eV ε₁ often grazes zero, so the plasmon can be many eV wide, and another zero could have counted. Its energy hasn't been tested against measurement."], "values": {"unscreened_plasma_energy_of_free_electrons_eV": 3.15, "least_unscreened_plasma_energy_over_polarisations_eV": 2.56, "polarisation_of_plasmon_and_onset": "along b", "lowest_plasmon_eV": 17.61, "interband_onset_eV": null, "reflectance_percent": {"450 nm": 47, "550 nm": 50, "633 nm": 51, "650 nm": 51}, "permittivity_at_633_nm": {"ε1": 3.7, "ε2": 20}, "interband_ε2": {"0.5 eV": 57, "0.75 eV": 41, "1 eV": 31, "1.25 eV": 30, "1.5 eV": 25, "2 eV": 19, "3 eV": 17, "5 eV": 11}, "colour_CIELAB": {"L*": 76, "a*": 1, "b*": 2, "C*": 3}, "sunlight_absorbed_by_an_opaque_piece_percent": 45, "daylight_through_a_10_nm_film_percent": 24, "width_of_hyperbolic_range_eV": 0.0, "absorption_of_a_small_sphere_in_water_um2_per_um3": {"400 to 700 nm": 13, "700 to 1350 nm": 5.1}, "mean_interband_ε2_from_800_to_2500_nm": 35}, "structure": {"cell": {"a": 7.341, "b": 3.716, "c": 10.722}, "sites": [["Zr", "4c", 0.2284, 0.25, 0.1988], ["Ta", "4c", 0.4521, 0.25, 0.9073], ["Al", "4c", 0.0707, 0.25, 0.8391], ["Al", "4c", 0.3005, 0.25, 0.4862]], "relaxed_in": "r²SCAN", "starting_structure": "a calculated one from the Alexandria database"}, "ground_state": {"method": "r²SCAN", "program": "dft", "energy_above_hull_meV_per_atom": 113, "magnetic_order": "none"}, "notes_on_the_results": {"notes": ["The free electrons' plasma energy is 3.15 eV (2.6 along a, 4.1 along b and 2.6 along c). The plasmon is given for light polarised along b, where the crystal conducts best. That polarisation's ε₁ first rises through zero at 1.07 eV, but with an ε₂ of 30 that is too damped to count as a plasmon. The lowest zero that is sharp, or has little loss, is the plasmon at 17.61 eV.", "For light polarised along b, the ε₂ of the transitions between bands is already over 1 at 0.3 eV, the lowest energy that is looked at, so no onset is given. A clear window, in which it stays under 1 just above the plasmon, is looked for only where the plasmon lies under 5 eV.", "At 633 nm, depending on the polarisation, it reflects 50% along a, 49% along b and 54% along c, a contrast of 6 points by the unrounded values.", "The absorption of a small sphere of it in water has no strong, clear peak between 0.5 and 5 eV, but rises to 48 μm² per μm³ by 5 eV. The sphere's plasmon needs ε₁ near −3.5 and a small ε₂.", "From 3.53 eV to 4.54 eV, ε₁ is negative for one polarisation and positive for another, and that is the widest of several such stretches. But to count as hyperbolic it has to be larger in size than ε₂ in both, and no such range is 0.05 eV wide. Within that stretch it comes nearest at 4.04 eV, where ε is 1.3 + 14i along a, 0.79 + 16i along b and −0.94 + 13i along c."]}, "run_times": {"this_property": ["r²SCAN single point with independent-particle optics (16 atoms, 216 k-points, 108-point k-mesh for the optics, 190 bands, k·p interpolation between the k-points): 96 s on 16 vCPUs (Intel Xeon)."]}}